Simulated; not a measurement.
{"formula": "ZnSnAs2", "space_group": "I-42d", "property": "sound speeds, the Debye temperature, and rough estimates of the thermal conductivity", "method": {"name": "Christoffel's equation for sound, starting from the crystal as relaxed in r²SCAN+D4", "program": "dft", "run_in": "r²SCAN+D4", "by_quantity": ["Debye temperature, longitudinal speed of sound, transverse speed of sound: r²SCAN+D4, from the elastic constants"], "in_general": "The elastic constants, from strained cells in the ground state's own method, give the speeds and the Debye temperature. Cahill's model gives the conductivity of a glass, and Slack's formula a rough one for the crystal, with no scattering calculated and the anharmonicity guessed from Poisson's ratio. In our test on 51 measured crystals, with r²SCAN's elastic constants, Slack's was typically off by a factor of 2.6, either way. The ground state's own program gives the stresses. Our own scripts fit the elastic constants to them, and apply the published formulas."}, "values": {"longitudinal_sound_speed_of_a_polycrystal_in_km/s": 4.5, "shear_sound_speed_of_a_polycrystal_in_km/s": 2.55, "Debye_mean_of_the_sound_speeds_in_km/s": 2.81, "highest_sound_speed_in_any_direction_in_km/s": 4.8, "lowest_sound_speed_in_any_direction_in_km/s": 2.05, "acoustic_impedance_of_a_polycrystal_in_MRayl": 24.9, "Debye_temperature_from_the_elastic_constants_in_K": 286, "least_lattice_thermal_conductivity_at_300_K_by_Cahill's_model_in_W/(m_K)": 0.59, "lattice_thermal_conductivity_at_300_K_by_Slack's_formula_in_W/(m_K)": 6.1}, "structure": {"cell": {"a": 5.843, "c": 11.72}, "sites": [["Zn", "4a", 0, 0, 0], ["Sn", "4b", 0, 0, 0.5], ["As", "8d", 0.2264, 0.25, 0.125]], "relaxed_in": "r²SCAN+D4", "starting_structure": "a measured one from the Crystallography Open Database"}, "notes_on_the_results": {"notes": ["Sound, from the elastic constants by the DFT code's r²SCAN+D4: in a polycrystal 4.50 km/s lengthwise and 2.55 in shear, from a bulk modulus of 64.2 GPa, a shear modulus of 36.0 GPa and a density of 5.54 g/cm³. Its acoustic impedance is 24.9 MRayl.", "The three waves' speeds in km/s are 4.14, 2.93 and 2.93 along a; 4.19, 2.93 and 2.93 along c. Over all directions they range from 2.05 to 4.80.", "Debye temperature: 286 K, from a mean speed of 2.81 km/s, which is over the single crystal's directions and weights the slowest waves most.", "Cahill's model gives 0.59 W/(m K) at 300 K for the conductivity that its lattice would have as a glass, which is roughly the least that it could have.", "Slack's formula gives 6.1 W/(m K) at 300 K, for 8 atoms in the primitive cell and a Grüneisen parameter of 1.57, which is only guessed from Poisson's ratio, 0.26. No scattering of phonons was calculated.", "A scan of these strained cells with the program dftd4 found no sharp step in D4."]}, "run_times": {"this_calculation": ["r²SCAN+D4 relaxation in a fixed cell for the elastic constants, 5 runs (8 atoms, 12×12×12 k-mesh): from 24 s (2 steps) to 4.7 min (5 steps) on 16 vCPUs, summing to 14 min.", "dftd4, D4 dispersion coefficients under strain (8 atoms): 2 s on 4 vCPUs (AMD EPYC).", "Together these used 3.8 vCPU-hours."]}}